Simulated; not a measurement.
{"film": "amorphous Ga₂O₃", "defect": "an oxygen vacancy", "method": "Plane-wave PAW DFT in VASP 6.6.1, with the potentials In_d, Ga_d_GW, Zn, O and H, at 450 eV, in a periodic amorphous cell of about 72 metal atoms, made self-consistent at the one k-point (¼, ¼, ¼). Each run begins with a rough one in PBEsol, which in a charged cell gives a BRMIX warning, as it starts from neutral atoms. Every run is a single point at a structure that r²SCAN relaxed in our DFT code, in a cell that a learned potential had quenched. A defect's structure is a minimum from a search about one site. It needn't be the lowest there, nor its charge the stable one. The cell has one defect for about 100 O, and a uniform background cancels any charge. Its O are matched to the perfect film's by the least movement, which also names any vacant site, and a distance from the defect is from the nearest of that site and its H. The O K edge is the absorption of X-rays by one O's 1s electron, in the dipole approximation, as the mean of three polarisations. The cell is made self-consistent, without spin, with a whole 1s electron or half of one taken from that O and from the cell, in the meta-GGA r²SCAN or LAK. With that density held, the empty levels are found at four special k-points. A line's energy is its level, plus the cost in total energy of the whole hole in the same functional, plus one constant for each method, which puts crystalline ZnO's highest peak at 537.6 eV, the median of seven published spectra, which span 1.1 eV. Lines are Gaussians, 1 eV wide at half height, and there are no vibrations or excitations of a second electron. Everything is for 528 to 548 eV. The edge is where the cross-section first reaches 0.25 Mb, the mean energy is weighted by it, and a peak is a maximum that stands out by 3% of the highest. An initial-state shift is the depth of r²SCAN's 1s level with no hole, less the mean in the perfect cell. For that, the levels of the half of the atoms that lie furthest from the defect are aligned with the perfect cell's. The O is the hydroxyl's, or at a vacancy the one within 4 Å whose level the vacancy changes most, up or down. It's compared with the O at the same site of the perfect film. A film's spectrum would be the mean over all its O. In, Ga and Zn count as bonded to O within 2.65, 2.35 and 2.5 Å, and to H within 2.45, 2.2 and 2.25, and H to O within 1.3.", "film's_making": "The film is modelled by 8 cubic, periodic and stoichiometric cells of 180 atoms, with no surface and no hydrogen of their own. A learned potential cooled each from a melt, at 10 K/ps from 1,900 to 700 K, at no pressure. r²SCAN relaxed the cells to zero pressure, though a cube keeps a shear stress of about 1 GPa, and aged them: it put a vacancy (neutral, and +2) or a proton at each O, or a hydride beside each metal atom, relaxed, undid that and relaxed again, and kept any form that was over 0.04 eV lower with no O–O or metal–metal bond. A wider search can still find lower ones. A sputtered or ALD film isn't made so, and its structure may differ.", "known_errors": "At three sites in r²SCAN with a whole hole, a 3×3×3 mesh in place of the four k-points changed the cross-section by 1% on average, and moved the edge and peaks by at most 0.1 eV, though a faint peak can come or go. No larger cell was tried, and no second code has repeated a spectrum.", "lab_check": "Six measured peaks of crystalline β-Ga₂O₃, In₂O₃ and Mg(OH)₂ were compared with our nearest ones. On the scale that we had fixed beforehand, from the highest peaks of ZnO and MgO, r²SCAN's with a whole hole were 1.0 eV off on average, or 30% of the peaks' spacing, which misses our bar of 15%. That matched different peaks of MgO, so after seeing the spectra we set the scale here on ZnO alone. On it the miss is 0.5 eV (15%) with a whole hole in either functional, which is no fresh test. Half a hole does as well on the oxides, but gives no separate first peak in the hydroxide. The heights weren't checked, and we found no measured spectrum of a film like these or of a defect.", "series": "O K edges: oxygen vacancies in amorphous Ga₂O₃", "cell": {"name": "cell 8, site 156", "atoms_with_no_defect": "Ga72 O108", "side_Å": 12.96, "film's_density_g/cm³": 5.26}, "charge": "0", "metals_about_the_vacant_site_in_the_perfect_film": "Ga3", "atoms_within_4_Å_of_the_defect_or_described_below,_by_their_numbers_in_this_cell,_xyz_in_Å": "the vacant site: 0.00 0.00 0.00; Ga 14: 0.54 -0.39 -1.26; Ga 56: -1.42 1.01 -0.48; Ga 20: 0.71 -1.11 1.82; O 150: 1.83 0.34 1.53; O 170: -0.61 -2.27 1.02; O 158: 2.32 -0.87 -0.85; O 172: -0.37 -2.04 -1.76; Ga 1: -1.73 -2.09 -0.51; O 95: -2.67 -0.50 -0.59; O 151: -1.90 1.76 1.12; O 91: 0.49 0.45 -2.89; Ga 68: 1.66 2.19 1.16; O 110: 0.40 2.96 0.05; O 161: -0.28 -0.45 3.24; Ga 58: -1.52 0.96 2.76; Ga 39: 3.31 0.12 0.37; O 98: 0.01 2.30 2.60; O 135: -1.94 2.47 -1.53; O 163: 3.05 1.90 -0.12; O 108: 1.94 -2.40 2.04; Ga 18: -0.91 3.46 1.36; O 173: -2.82 -0.47 2.64", "O": "atom 170", "is": "the most changed O within 4 Å", "neighbours_(and_how_many_O_each_metal_has)": "Ga at 1.88 Å (4 O), Ga at 1.90 Å (4 O), Ga at 1.94 Å (4 O)", "from_the_defect_Å": 2.56, "in_the_perfect_film": "Ga at 1.83 Å (4 O), Ga at 1.85 Å (4 O), Ga at 2.01 Å (5 O)", "moved_from_there_Å": 0.15, "initial-state_shift_in_r²SCAN_eV": 0.87, "of_which_the_change_from_the_perfect_film_eV": 0.57, "absorption_in_the_perfect_film": {"cross-section_in_Mb_at_every_0.5_eV_from_528_eV": {"r²SCAN, whole hole": "0.00 0.00 0.00 0.00 0.00 0.00 0.00 0.00 0.02 0.08 0.22 0.53 0.95 1.36 1.44 1.05 0.66 0.57 0.67 0.76 0.84 0.95 0.92 0.76 0.61 0.58 0.62 0.60 0.57 0.50 0.41 0.40 0.38 0.33 0.31 0.33 0.34 0.31 0.31 0.34 0.35", "r²SCAN, half a hole": "0.00 0.00 0.00 0.00 0.00 0.00 0.00 0.01 0.03 0.09 0.19 0.36 0.64 1.07 1.36 1.19 0.84 0.72 0.75 0.79 0.91 1.07 1.13 0.98 0.83 0.83 0.79 0.79 0.80 0.67 0.59 0.54 0.45 0.41 0.41 0.42 0.39 0.36 0.38 0.38 0.42", "LAK, whole hole": "0.00 0.00 0.00 0.00 0.00 0.00 0.00 0.01 0.03 0.10 0.24 0.54 0.93 1.31 1.39 1.01 0.64 0.57 0.66 0.74 0.81 0.89 0.86 0.75 0.60 0.54 0.58 0.57 0.55 0.51 0.42 0.40 0.37 0.32 0.30 0.32 0.33 0.30 0.31 0.33 0.35"}, "peaks_in_eV_(and_Mb)": {"r²SCAN, whole hole": "534.8 (1.47), 538.7 (0.96), 541.1 (0.62)", "r²SCAN, half a hole": "535.1 (1.37), 538.9 (1.13)", "LAK, whole hole": "534.8 (1.42), 538.6 (0.90)"}, "edge_eV": {"r²SCAN, whole hole": 533.06, "r²SCAN, half a hole": 533.19, "LAK, whole hole": 533.01}, "mean_energy_eV": {"r²SCAN, whole hole": 538.93, "r²SCAN, half a hole": 539.42, "LAK, whole hole": 538.91}}, "absorption_with_the_defect": {"cross-section_in_Mb_at_every_0.5_eV_from_528_eV": {"r²SCAN, whole hole": "0.00 0.00 0.00 0.00 0.00 0.00 0.00 0.00 0.02 0.10 0.37 0.82 1.18 1.39 1.24 0.98 0.85 0.66 0.58 0.71 0.76 0.72 0.79 0.76 0.61 0.48 0.44 0.47 0.49 0.51 0.48 0.40 0.34 0.31 0.30 0.32 0.34 0.36 0.38 0.41 0.44", "r²SCAN, half a hole": "0.00 0.00 0.00 0.00 0.00 0.00 0.00 0.00 0.03 0.14 0.34 0.56 0.80 1.17 1.39 1.30 1.02 0.75 0.72 0.85 0.89 0.90 0.97 0.93 0.80 0.68 0.63 0.60 0.64 0.66 0.59 0.48 0.41 0.37 0.38 0.38 0.39 0.41 0.43 0.48 0.52", "LAK, whole hole": "0.00 0.00 0.00 0.00 0.00 0.00 0.00 0.00 0.02 0.12 0.41 0.85 1.16 1.32 1.16 0.95 0.82 0.63 0.58 0.69 0.73 0.68 0.74 0.72 0.62 0.48 0.41 0.44 0.47 0.50 0.48 0.40 0.33 0.30 0.30 0.32 0.33 0.34 0.36 0.40 0.44"}, "peaks_in_eV_(and_Mb)": {"r²SCAN, whole hole": "534.5 (1.39), 537.8 (0.76), 539.1 (0.80), 542.5 (0.51)", "r²SCAN, half a hole": "535.1 (1.39), 539.1 (0.97), 542.4 (0.66)", "LAK, whole hole": "534.5 (1.32), 537.8 (0.74), 539.2 (0.75), 542.6 (0.50)"}, "edge_eV": {"r²SCAN, whole hole": 532.83, "r²SCAN, half a hole": 532.8, "LAK, whole hole": 532.78}, "mean_energy_eV": {"r²SCAN, whole hole": 538.8, "r²SCAN, half a hole": 539.18, "LAK, whole hole": 538.77}}, "change_from_the_perfect_film_eV": {"edge": {"r²SCAN, whole hole": -0.23, "r²SCAN, half a hole": -0.39, "LAK, whole hole": -0.23}, "mean energy": {"r²SCAN, whole hole": -0.13, "r²SCAN, half a hole": -0.24, "LAK, whole hole": -0.14}}, "run_times": ["r²SCAN ground state, with core levels and field gradients, in VASP, 2 runs (179 to 180 atoms): 736 to 747 s each on 16 vCPUs (AMD EPYC).", "r²SCAN single point with a core hole, and its absorption at that density, in VASP, 2 runs (179 to 180 atoms): 1,392 to 1,640 s each on 16 vCPUs (AMD EPYC).", "r²SCAN single point with half a core hole, and its absorption at that density, in VASP, 2 runs (179 to 180 atoms): 2,140 to 3,094 s each on 16 vCPUs (AMD EPYC, Intel Xeon).", "LAK single point with a core hole, and its absorption at that density, in VASP, 2 runs (179 to 180 atoms): 2,856 to 2,912 s each on 16 vCPUs (AMD EPYC).", "LAK ground state, with core levels and field gradients, in VASP, 2 runs (179 to 180 atoms): 484 to 647 s each on 16 vCPUs (AMD EPYC, Intel Xeon)."]}